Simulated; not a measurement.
{"formula": "Mg3TaIr4", "space_group": "P4/mmm", "property": "orbital make-up of the electronic states", "method": {"name": "r²SCAN, with Löwdin's projections of the states", "program": "our DFT code", "known_error": "In our tests on 61 crystals, our DFT code and VASP agreed within 0.05 eV on a centre and 1 point on a share nine times in ten, but another choice of orbitals often changes a share by 10 to 60% of itself, and typically moves a centre by 0.1 eV, or by 0.3 for an early metal's d and 0.7 for a metal's p."}, "notes": ["Our DFT code projects the states on free atoms' orbitals, made orthogonal by Löwdin's method, and our own script averages over energy, so counts and shares are approximate.", "A shell's centre is the mean energy of the middle 80% of its filled states, over all its element's atoms, and its marks are the means around their 10% and 90% points. Its count includes its share of the bonds, so a formally empty shell has one too.", "Energies are from the Fermi level, and states are counted down to −12 eV, or −17 for Ta 5d. A shell may have gaps between its marks, so its centre is a mean and needn't be a level. Weight in a distant band can pull a mark far out, and the centre too.", "Densities of states are of both spins, and are converged to about 5%, except beside narrow peaks and in dips. Those at the Fermi level are averaged over about 0.1 eV, so beside a steep edge they take in its tail.", "The rest of the states lies in shells that aren't named, such as most elements' outer s, or in no orbital, as between the atoms. Most metals' empty p shells aren't projected on, so their neighbours' counts and shares take in part of that weight.", "These states are calculated without spin–orbit coupling, which would split Ir 5d and Ta 5d."], "values": {"filled_shells": {"Ta 5d": {"electrons_per_atom": 3.9, "centre_eV": -3.66, "lower_mark_eV": -5.4, "upper_mark_eV": -1.1}, "Ir 5d": {"electrons_per_atom": 8.3, "centre_eV": -2.77, "lower_mark_eV": -4.7, "upper_mark_eV": -1.1}}, "states_at_the_fermi_level_per_eV_per_atom": 0.22, "mean_states_per_eV_per_atom_in_ranges_from_the_fermi_level": {"−1.5 to 0 eV": 0.68, "−0.3 to 0 eV": 0.26, "0 to 0.3 eV": 0.2, "0 to 1.5 eV": 0.29}, "shares_at_the_fermi_level_percent": {"Ir 5d": 46, "Ta 5d": 16, "the rest": 38}, "states_at_the_fermi_level_per_eV_per_atom_of_its_element": {"Ta 5d": 0.28, "Ir 5d": 0.2}}, "structure": {"cell": {"a": 4.393, "c": 6.215}, "sites": [["Mg", "1a", 0, 0, 0], ["Mg", "1b", 0, 0, 0.5], ["Mg", "1c", 0.5, 0.5, 0], ["Ta", "1d", 0.5, 0.5, 0.5], ["Ir", "4i", 0, 0.5, 0.2532]], "relaxed_in": "r²SCAN", "starting_structure": "a calculated one from the Alexandria database"}, "ground_state": {"method": "r²SCAN", "program": "our DFT code", "energy_above_hull_meV_per_atom": 0, "magnetic_order": "none"}, "notes_on_the_results": {"notes": ["Within 1.5 eV of the Fermi level the density of states, per eV and atom and averaged over about 0.1 eV, is highest (1.41) at the lower end of that range. Within 1.5 eV of the Fermi level it is lowest (0.090) at +0.65 eV."]}, "run_times": {"this_property": ["Our DFT code, r²SCAN single point with density of states (8 atoms, 384 k-points, 2,475-point k-mesh for the density of states): 13 s on 16 vCPUs (AMD EPYC)."]}}